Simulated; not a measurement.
{"formula": "Ba2ZrH8", "space_group": "Pnma", "property": "spin–orbit splittings at the band edges", "method": {"name": "r²SCAN with spin–orbit coupling", "program": "dft", "known_error": "In our tests on 11 semiconductors with no atom heavier than tellurium, r²SCAN's split-off energies were typically 5% under the measured ones (in Carrier and Wei, arXiv:cond-mat/0403409), while its gaps are usually too narrow, and its spin splittings have had only one test against measurement (Sakano et al., arXiv:1205.3005)."}, "notes": ["The bands, and so the gap, were made self-consistent with spin–orbit coupling, with no atom moved.", "The crystal has an inversion, which with time reversal keeps every level twofold, so no band's spins are split.", "Coordinates of k are in the reciprocal axes of the conventional cell.", "The remaining notes are on the crystal's structure and ground state.", "The gap in r²SCAN is typically 20 to 30% too narrow, by our tests."], "values": {"r²SCAN_gap_without_the_coupling_eV": 3.18, "r²SCAN_gap_with_the_coupling_eV": 3.18, "valence_top_at": "near k = (0, 0.5, 0.21)", "conduction_bottom_at": "near k = (0.33, 0, 0)", "valence_spin_splitting_meV": 0, "valence_spin_splitting_coefficient_α_eV_Å": 0, "conduction_spin_splitting_meV": 0, "conduction_spin_splitting_coefficient_α_eV_Å": 0}, "structure": {"cell": {"a": 9.125, "b": 5.689, "c": 11.582}, "sites": [["Ba", "4c", 0.0584, 0.25, 0.1702], ["Ba", "4c", 0.1466, 0.25, 0.5523], ["Zr", "4c", 0.2545, 0.25, 0.8566], ["H", "4c", 0.3365, 0.25, 0.0167], ["H", "4c", 0.3772, 0.25, 0.708], ["H", "8d", 0.0864, 0.513, 0.3696], ["H", "8d", 0.1409, 0.0225, 0.9544], ["H", "8d", 0.1854, 0.5004, 0.7493]], "relaxed_in": "r²SCAN", "starting_structure": "a guess, made by putting other elements into another crystal's structure, and relaxing or resizing it with learned potentials"}, "ground_state": {"method": "r²SCAN", "program": "dft", "energy_above_hull_meV_per_atom": 0, "magnetic_order": "none"}, "notes_on_the_results": {"notes": ["Without the coupling, neither edge is a threefold level that lies clear of the other bands, so no split-off energy is given."]}, "run_times": {"this_property": ["r²SCAN+SOC single point with band energies (44 atoms, 16 k-points, with a search for the band edges over many further k-points): 36 s on 16 vCPUs (Intel Xeon)."]}}